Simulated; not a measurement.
{"formula": "CsRb2Sb2Cl9", "space_group": "P-3m1", "property": "relaxed structure and formation energy", "method": {"name": "r²SCAN+rVV10", "program": "dft"}, "notes": ["A learned potential took the relaxation's first steps, and DFT finished it. No distortion of lower symmetry was looked for, except any that an order of spins or orbitals brings, so the crystal may be unstable against one.", "The values with spin–orbit coupling rest on a further run, with no atom moved. All the others leave it out.", "The hull is built from a list of measured and predicted phases of these elements, in the same method. Most of those were relaxed by a learned potential and then loosely by DFT, which in a few left the potential's cell as it was.", "A label such as Cl1 counts that element's sites, in the structure's order.", "The formation energy is relative to bcc Cs, bcc Rb, rhombohedral Sb and Cl₂ molecules.", "Our list of phases has no other structure of this formula, so none was compared.", "The gap of a halide in r²SCAN+rVV10 is typically 25 to 35% too narrow, by our tests.", "With spin–orbit coupling a gap in r²SCAN+rVV10 is usually too narrow, so it needn't be nearer the real one than the gap without."], "values": {"formation_energy_eV_per_atom": -1.671, "energy_above_hull_meV_per_atom": 7, "cohesive_energy_eV_per_atom": 3.09, "band_gap_eV": 2.36, "gap_is_direct": false, "least_direct_gap_eV": 2.47, "density_g_per_cm3": 3.3, "volume_Å3_per_atom": 31.15, "magnetic_order": "none", "formation_energy_with_spin_orbit_eV_per_atom": -1.666, "band_gap_with_spin_orbit_eV": 2.11, "least_direct_gap_with_spin_orbit_eV": 2.29, "dimensions_of_bonding": 3, "is_polar": false, "nearest_neighbours_Å": {"Sb–Cl": 2.5, "Rb–Cl": 3.6, "Cs–Cl": 3.72}, "neighbours": {"Cs": "12 Cl (6 at 3.72 and 6 at 3.83 Å) [CsCl₁₂ cuboctahedron]", "Rb": "12 Cl (3 at 3.60 and 9 at 3.72 Å) [RbCl₁₂ cuboctahedron]", "Sb": "6 Cl (3 at 2.50 and 3 at 2.78 Å)", "Cl1": "2 Sb at 2.78 Å (180° apart), 2 Cs at 3.72 Å and 2 Rb at 3.72 Å", "Cl2": "1 Sb at 2.50 Å, 3 Rb (1 at 3.60 and 2 at 3.72 Å) and 1 Cs at 3.83 Å"}, "lowest_mixture_of_other_formulas": [{"formula": "Rb2SbCl5", "space_group": "P2_1/c", "share_of_atoms": 0.508, "formation_energy_eV_per_atom": -1.751, "structure_is_by_analogy": true}, {"formula": "Cs3Sb2Cl9", "space_group": "P-3m1", "share_of_atoms": 0.333, "formation_energy_eV_per_atom": -1.716, "structure_is_from": "the Materials Project"}, {"formula": "RbSb2Cl7", "space_group": "P-1", "share_of_atoms": 0.159, "formation_energy_eV_per_atom": -1.367, "structure_is_by_analogy": true}], "energy_above_that_mixture_meV_per_atom": 7}, "structure": {"cell": {"a": 7.435, "c": 9.109}, "sites": [["Cs", "1a", 0, 0, 0], ["Rb", "2d", "1/3", "2/3", 0.3341], ["Sb", "2d", "1/3", "2/3", 0.8064], ["Cl", "3e", 0.5, 0, 0], ["Cl", "6i", 0.1707, 0.8293, 0.6557]], "relaxed_in": "r²SCAN+rVV10", "before_relaxation": {"source": "a calculated one, made by putting other elements into a structure from the Materials Project or the Crystallography Open Database and relaxing it with the learned potential PET-OMat", "space_group": "P-3m1", "cell": {"a": 7.711, "c": 9.417}, "sites": [["Cs", "1a", 0, 0, 0], ["Rb", "2d", "1/3", "2/3", 0.3451], ["Sb", "2d", "1/3", "2/3", 0.8161], ["Cl", "3e", 0.5, 0, 0], ["Cl", "6i", 0.1769, 0.8231, 0.6641]]}}, "notes_on_the_results": {"notes": ["Through its 6 Cl, Sb shares corners with 3 Sb (Sb–Cl–Sb 180°). That count leaves out Cs and Rb.", "No moments survive from a start with parallel spins.", "The band gap is indirect, from Γ to a point near k = (0, 0.17, 0.42). The least direct gap lies at Γ. Here k is in the reciprocal axes of the conventional cell."], "on_the_method": {"known_error": "On compounds with a large volume per atom in our tests, it missed measured formation enthalpies by 0.06 eV per atom and volumes by 1.7% on average. Its competing phases and elements may have used any of our builds. Put on one zero, their energies agreed within 0.13 meV per atom in nine of ten, but about one magnetic run in fifty ended in another state."}}, "run_times": {"relaxation_and_ground_state": ["The learned potential PET-MAD, first guess at the structure, which DFT may not use (14 atoms): 16 s on 4 vCPUs (AMD EPYC).", "r²SCAN+rVV10 single point (14 atoms, 18 k-points, spin-polarised): 3 s on one H100 GPU.", "r²SCAN+rVV10 single point (14 atoms, 18 k-points): 5 s on 4 vCPUs (AMD EPYC 9R45).", "r²SCAN+rVV10 relaxation, 2 runs (14 atoms): 11 s (100 k-points, 2 steps) and 23 s (18 k-points, 8 steps) on 4 vCPUs (Intel Xeon 6975P-C).", "r²SCAN+rVV10 single point with band energies, 2 runs (14 atoms, 18 k-points): 7 s (bands at 14 k-points) and 10 s (bands at 24 k-points) on 4 vCPUs (AMD EPYC 9R45).", "r²SCAN+rVV10+SOC single point with band energies (14 atoms, 18 k-points, bands at 10 k-points): 30 s on 4 vCPUs (Intel Xeon Platinum 8488C).", "r²SCAN+rVV10+SOC single point with band energies (14 atoms, 18 k-points, with a search for the band edges over many further k-points): 17 s on 16 vCPUs (Intel Xeon).", "Together these used 11 vCPU-minutes and 3 s of an H100."]}}